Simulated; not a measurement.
{"material": "amorphous SiO₂/largely crystalline HfO₂ with an oxide layer of 75% Sc and 25% Ge", "family": "dipole layers between amorphous silica and largely crystalline hafnia", "design": {"dopant": "Ge", "codopant": "Sc", "share": 75}, "added_cations_1e14_per_cm2": {"Ge": 1.81, "Sc": 5.44}, "method": "Learned potentials made this structure. NEP89 quenched the two films, and PET-MAD relaxed them, and then, with every mass set to 25 u, melted the middle of the stack at 5000 K, held it at 3200 K for 4.5 ps, cooled it to 1400 K in 9 ps and then to 100 K, and relaxed it. r²SCAN at 500 eV (PAW, Γ point, dipole correction) then relaxed it for up to 12 steps, towards 0.12 eV/Å. Atoms tagged 0 stayed where the potentials put them, and those tagged 2 moved as one body. The undoped stacks' and crystalline oxides' values were calculated beforehand in the DFT code, with the same PAW files. A threshold shift is the vacuum step of a blank, which is the same stack with a layer of HfO₂, less this stack's.", "check_against_measurements": "This method missed its check: for six elements, differences between mean shifts were 0.32 V off, where 0.25 was allowed and predicting no change gives 0.44. That supports a large change's direction, and not its size. The other quantities are unchecked. No measured shift was compared for Ge. Measured with Sc alone, in other stacks: −0.05 V for a whole film of its oxide, with fixed charge taken out (Adachi et al., ECS Transactions 11(4), 157, 2007).", "limits": "There is no silicon channel, gate metal or fixed charge, and the layer was put at the interface by hand. The potentials have no explicit long-range electrostatics. PET-MAD's energies favour large dipoles more than r²SCAN's do, so it probably exaggerates differences between layers. The slab's free faces can set its gap. The melt's height is fixed by an assumed volume for each oxide, which the added thickness mostly repeats.", "note": "This is one small glass. Its step scatters from glass to glass by 0.6 to 1.2 V, depending on the layer, so only the mean of many is a prediction. A state's shares are as the DFT code divides it among the atoms, and another division would give other shares.", "zero_of_the_shifts": "The blank only adds HfO₂ to HfO₂, which should shift nothing, yet its vacuum step lies 0.26 ± 0.05 V from that of the stack with no layer, for an unknown cause. So the zero of these shifts is unsure by about that much, and those from the blank were mostly more negative than the measured ones. This layer's mean shift is negative from the blank and positive from the stack with no layer, so the calculation doesn't show which way it moves a threshold.", "threshold_shift_of_all_cells_V": {"mean": -0.05, "standard_error": 0.074, "cells": 128, "mean_from_the_stack_with_no_layer": 0.215}, "r2SCAN": {"vacuum_step_hafnia_less_silica_eV": -2.783, "slab_gap_eV": 3.448, "highest_filled_state_shares": {"Si": 0.03, "O": 0.94, "Hf": 0.0, "Ge": 0.0, "Sc": 0.03}, "lowest_empty_state_shares": {"Si": 0.0, "O": 0.4, "Hf": 0.6, "Ge": 0.0, "Sc": 0.0}, "threshold_shift_V": 1.387, "largest_force_left_eV_per_angstrom": 0.109, "dopants": {"Ge": {"effective_coordination_number": 3.96, "oxygen_bond_angstrom": 1.757, "share_of_its_oxygens_on_Si": 0.38, "share_of_its_oxygens_on_Hf": 0.38}, "Sc": {"effective_coordination_number": 4.32, "oxygen_bond_angstrom": 2.047, "share_of_its_oxygens_on_Si": 0.38, "share_of_its_oxygens_on_Hf": 0.54}}, "Si_O_Si_bridges": 40, "oxygens_on_one_Si": 16, "O_O_bonds": 0}, "structure_from_the_learned_potentials": {"cell_angstrom": [10.5, 10.5, 29.0], "elements": "Si O O Si O O O O O O O O O O Si O O O O Si O Si O Si O O O Si O O Si O Si Si O O O O O Si O O Si Si Si Si Si O O O O O O Si Si O O O Si Si Si Si O O O O O O Si Si O O O O Hf O O Hf Hf O O Hf O O O O O Hf Hf O O Hf Hf O O Hf O O O O O Hf O O O Hf Hf Hf O O Hf O O O Hf O O O O O O O O Hf O Hf Hf Hf Hf O O O O O O O O Hf Hf Hf Hf O O O Ge O Ge O Sc O O O Sc O O Sc O Sc O O Sc Sc O O O", "tags": "100111110011010010000000101011011001100100010100000110010011110011111001221221222221111112221121211121212221121212221122112211212111221212221111111111111111111111111", "positions_angstrom": [[6.111, 5.532, 9.912], [6.033, 1.217, 6.423], [3.886, 8.082, 8.739], [0.981, 9.145, 13.94], [0.516, 2.406, 11.548], [7.557, 6.432, 10.147], [10.002, 0.676, 9.911], [6.564, 4.007, 10.39], [4.447, 2.524, 8.149], [1.002, 2.716, 5.386], [2.815, 3.855, 11.744], [8.332, 2.143, 11.505], [8.086, 0.843, 8.108], [1.478, 7.933, 9.893], [3.244, 1.565, 8.679], [6.092, 9.52, 7.955], [1.227, 9.0, 12.335], [9.304, 9.105, 8.157], [6.905, 5.936, 6.151], [1.547, 9.244, 5.99], [5.449, 5.414, 8.402], [9.769, 4.477, 8.618], [0.288, 3.91, 7.518], [2.596, 6.413, 6.113], [0.574, 6.17, 15.778], [10.462, 9.365, 5.71], [8.089, 9.594, 10.441], [6.982, 0.121, 7.125], [8.568, 10.167, 15.715], [1.9, 6.507, 12.126], [2.14, 1.703, 6.001], [8.741, 4.756, 11.645], [2.566, 8.103, 16.361], [4.805, 9.402, 8.926], [7.857, 9.764, 6.057], [8.915, 3.352, 9.367], [2.011, 8.29, 14.86], [8.753, 5.523, 7.928], [1.642, 5.239, 5.515], [2.156, 2.434, 11.539], [5.622, 3.816, 6.25], [9.032, 7.354, 6.094], [8.516, 5.862, 6.364], [9.797, 6.822, 14.968], [4.952, 2.414, 6.599], [9.787, 1.354, 11.393], [9.152, 8.893, 6.522], [4.192, 6.049, 6.093], [2.104, 0.169, 5.449], [2.278, 7.878, 5.408], [9.487, 4.816, 5.503], [2.729, 1.799, 10.166], [9.849, 7.354, 11.44], [5.515, 5.344, 6.766], [2.284, 7.912, 8.49], [5.193, 9.321, 10.512], [2.138, 6.531, 7.668], [2.01, 1.713, 7.637], [8.836, 10.298, 9.183], [1.069, 7.639, 11.414], [9.07, 6.058, 10.73], [8.074, 3.54, 10.765], [3.814, 0.082, 8.517], [1.738, 9.137, 7.593], [10.293, 5.52, 9.77], [9.648, 0.254, 12.563], [4.943, 6.14, 10.813], [2.573, 1.467, 12.786], [4.409, 10.154, 15.057], [0.465, 4.179, 5.928], [3.65, 2.209, 5.651], [5.9, 10.327, 15.743], [7.35, 10.08, 23.548], [2.102, 3.069, 23.565], [7.622, 8.476, 19.492], [2.103, 10.074, 23.553], [4.546, 6.566, 23.614], [2.432, 8.047, 19.558], [5.975, 3.07, 22.074], [9.79, 3.073, 23.611], [7.35, 3.077, 23.541], [0.73, 10.075, 22.081], [9.792, 6.577, 23.605], [0.908, 1.412, 17.978], [8.814, 10.194, 19.895], [1.643, 3.016, 15.214], [3.424, 4.119, 17.505], [4.906, 2.989, 18.311], [7.402, 4.766, 19.39], [2.102, 6.577, 23.564], [4.546, 3.064, 23.609], [0.732, 3.076, 22.09], [2.348, 4.756, 19.41], [8.741, 3.11, 19.519], [10.115, 4.824, 21.796], [7.332, 8.646, 15.571], [2.138, 8.322, 21.602], [1.226, 10.065, 19.894], [8.834, 3.159, 16.36], [3.535, 3.135, 19.829], [7.387, 8.324, 21.596], [10.373, 6.589, 17.831], [10.113, 8.326, 21.79], [3.454, 6.379, 19.628], [2.142, 4.827, 21.608], [8.645, 8.325, 23.178], [3.394, 1.317, 23.187], [7.654, 1.325, 19.524], [3.91, 9.157, 19.092], [7.388, 4.832, 21.592], [2.235, 1.45, 19.478], [4.545, 10.067, 23.612], [8.873, 5.317, 18.082], [9.791, 10.075, 23.604], [8.641, 1.324, 23.175], [7.385, 1.325, 21.59], [1.021, 0.124, 14.615], [6.761, 6.633, 19.858], [10.114, 1.328, 21.791], [4.859, 1.318, 21.79], [6.242, 10.154, 19.857], [6.348, 4.365, 17.753], [4.864, 4.821, 21.799], [3.394, 8.316, 23.187], [6.201, 3.044, 19.963], [2.302, 4.801, 15.978], [8.642, 4.824, 23.179], [5.178, 10.106, 17.972], [5.976, 10.07, 22.079], [0.968, 3.089, 19.92], [6.783, 8.817, 17.672], [1.444, 8.394, 17.592], [2.138, 1.329, 21.602], [4.862, 8.318, 21.796], [8.832, 5.716, 14.407], [7.352, 6.576, 23.558], [3.818, 9.213, 16.374], [0.733, 6.575, 22.087], [5.981, 6.571, 22.084], [3.397, 4.818, 23.192], [10.07, 3.004, 18.004], [6.296, 4.275, 14.829], [5.107, 6.674, 13.224], [0.867, 6.489, 19.727], [5.339, 5.731, 14.669], [3.635, 1.057, 15.242], [2.12, 1.523, 14.459], [0.947, 4.663, 17.785], [10.258, 10.088, 18.449], [7.184, 8.703, 13.473], [9.443, 8.132, 18.728], [6.38, 1.437, 17.833], [7.724, 4.931, 15.975], [3.06, 6.632, 16.666], [8.994, 7.448, 16.279], [3.591, 5.535, 12.212], [10.096, 8.198, 14.075], [7.83, 1.337, 16.24], [6.305, 6.761, 15.751], [4.407, 9.475, 13.641], [8.725, 9.102, 12.218], [5.429, 8.462, 12.267], [3.66, 5.06, 14.524], [3.846, 1.189, 18.223], [8.959, 1.135, 17.906]]}, "structure_after_r2SCAN": {"cell_angstrom": [10.5, 10.5, 29.0], "elements": "Si O O Si O O O O O O O O O O Si O O O O Si O Si O Si O O O Si O O Si O Si Si O O O O O Si O O Si Si Si Si Si O O O O O O Si Si O O O Si Si Si Si O O O O O O Si Si O O O O Hf O O Hf Hf O O Hf O O O O O Hf Hf O O Hf Hf O O Hf O O O O O Hf O O O Hf Hf Hf O O Hf O O O Hf O O O O O O O O Hf O Hf Hf Hf Hf O O O O O O O O Hf Hf Hf Hf O O O Ge O Ge O Sc O O O Sc O O Sc O Sc O O Sc Sc O O O", "tags": "100111110011010010000000101011011001100100010100000110010011110011111001221221222221111112221121211121212221121212221122112211212111221212221111111111111111111111111", "positions_angstrom": [[6.124, 5.579, 9.894], [6.033, 1.217, 6.423], [3.886, 8.082, 8.739], [0.977, 9.217, 13.818], [0.472, 2.448, 11.532], [7.57, 6.464, 10.126], [9.987, 0.69, 9.915], [6.54, 4.056, 10.409], [4.447, 2.524, 8.149], [1.002, 2.716, 5.386], [2.724, 3.944, 11.622], [8.294, 2.166, 11.504], [8.086, 0.843, 8.108], [1.453, 7.925, 9.865], [3.244, 1.565, 8.679], [6.092, 9.52, 7.955], [1.181, 9.087, 12.211], [9.304, 9.105, 8.157], [6.905, 5.936, 6.151], [1.547, 9.244, 5.99], [5.449, 5.414, 8.402], [9.769, 4.477, 8.618], [0.288, 3.91, 7.518], [2.596, 6.413, 6.113], [0.644, 6.18, 15.592], [10.462, 9.365, 5.71], [8.081, 9.606, 10.419], [6.982, 0.121, 7.125], [8.617, 10.092, 15.62], [1.899, 6.591, 12.149], [2.14, 1.703, 6.001], [8.733, 4.773, 11.626], [2.623, 8.113, 16.146], [4.805, 9.402, 8.926], [7.857, 9.764, 6.057], [8.89, 3.365, 9.364], [2.042, 8.338, 14.67], [8.753, 5.523, 7.928], [1.642, 5.239, 5.515], [2.106, 2.494, 11.478], [5.622, 3.816, 6.25], [9.032, 7.354, 6.094], [8.516, 5.862, 6.364], [9.86, 6.823, 14.794], [4.952, 2.414, 6.599], [9.753, 1.385, 11.382], [9.152, 8.893, 6.522], [4.192, 6.049, 6.093], [2.104, 0.169, 5.449], [2.278, 7.878, 5.408], [9.487, 4.816, 5.503], [2.701, 1.821, 10.148], [9.852, 7.354, 11.411], [5.515, 5.344, 6.766], [2.284, 7.912, 8.49], [5.219, 9.353, 10.488], [2.138, 6.531, 7.668], [2.01, 1.713, 7.637], [8.839, 10.306, 9.165], [1.049, 7.669, 11.38], [9.075, 6.062, 10.702], [8.049, 3.562, 10.756], [3.814, 0.082, 8.517], [1.738, 9.137, 7.593], [10.308, 5.511, 9.766], [9.628, 0.294, 12.564], [4.994, 6.243, 10.818], [2.592, 1.563, 12.724], [4.457, 10.17, 14.865], [0.465, 4.179, 5.928], [3.65, 2.209, 5.651], [5.952, 10.305, 15.552], [7.433, 10.067, 23.322], [2.185, 3.056, 23.34], [7.673, 8.459, 19.27], [2.186, 10.06, 23.328], [4.629, 6.552, 23.389], [2.494, 8.042, 19.338], [6.058, 3.056, 21.848], [9.873, 3.059, 23.386], [7.433, 3.063, 23.316], [0.813, 10.061, 21.856], [9.874, 6.563, 23.38], [0.993, 1.393, 17.755], [8.87, 10.18, 19.664], [1.625, 3.003, 15.17], [3.495, 4.143, 17.334], [4.97, 2.982, 18.102], [7.475, 4.749, 19.162], [2.185, 6.563, 23.338], [4.629, 3.05, 23.384], [0.815, 3.062, 21.865], [2.431, 4.744, 19.203], [8.814, 3.096, 19.292], [10.198, 4.81, 21.57], [7.362, 8.587, 15.418], [2.221, 8.308, 21.376], [1.272, 10.056, 19.679], [8.907, 3.139, 16.155], [3.612, 3.122, 19.632], [7.47, 8.31, 21.371], [10.43, 6.58, 17.636], [10.196, 8.312, 21.564], [3.516, 6.381, 19.412], [2.224, 4.813, 21.383], [8.728, 8.311, 22.953], [3.477, 1.303, 22.961], [7.727, 1.322, 19.292], [3.941, 9.196, 18.903], [7.471, 4.818, 21.367], [2.307, 1.421, 19.251], [4.628, 10.053, 23.386], [8.947, 5.291, 17.879], [9.874, 10.061, 23.379], [8.724, 1.311, 22.95], [7.468, 1.311, 21.364], [1.037, 0.17, 14.537], [6.827, 6.612, 19.656], [10.197, 1.314, 21.566], [4.942, 1.304, 21.565], [6.305, 10.149, 19.639], [6.421, 4.342, 17.545], [4.947, 4.807, 21.573], [3.477, 8.302, 22.962], [6.274, 3.022, 19.744], [2.344, 4.803, 15.81], [8.725, 4.81, 22.953], [5.232, 10.1, 17.761], [6.059, 10.056, 21.854], [1.044, 3.066, 19.697], [6.788, 8.76, 17.485], [1.508, 8.374, 17.386], [2.221, 1.315, 21.376], [4.945, 8.304, 21.571], [8.918, 5.712, 14.212], [7.435, 6.562, 23.332], [3.869, 9.22, 16.184], [0.816, 6.561, 21.861], [6.064, 6.557, 21.859], [3.48, 4.804, 22.966], [10.152, 2.986, 17.776], [6.376, 4.221, 14.638], [5.021, 6.701, 13.236], [0.931, 6.486, 19.537], [5.376, 5.656, 14.567], [3.694, 1.073, 15.107], [2.152, 1.55, 14.385], [1.013, 4.669, 17.599], [10.3, 10.071, 18.214], [7.199, 8.635, 13.36], [9.493, 8.112, 18.528], [6.457, 1.429, 17.601], [7.816, 4.905, 15.762], [3.144, 6.644, 16.427], [9.038, 7.395, 16.112], [3.568, 5.57, 12.14], [10.116, 8.245, 13.972], [7.906, 1.316, 16.018], [6.396, 6.674, 15.619], [4.427, 9.499, 13.455], [8.755, 9.117, 12.157], [5.463, 8.384, 12.147], [3.728, 4.902, 14.385], [3.921, 1.193, 18.016], [9.042, 1.137, 17.694]]}, "run_times": ["melt and quench of 2 cells with the learned potential PET-MAD, 64 runs (165 atoms): 1,991 to 5,880 s each on 4 vCPUs (AMD EPYC, Intel Xeon).", "r²SCAN relaxation, 128 runs (165 atoms): 129 to 1,307 s each on 16 vCPUs (AMD EPYC, Intel Xeon).", "HSE06 single point, 4 runs (165 atoms): 437 to 1,139 s each on 16 vCPUs (AMD EPYC, Intel Xeon)."]}